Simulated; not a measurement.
{"formula": "K4Er3ScO8", "space_group": "R-3m", "property": "point defect", "of": {"defect": "Zr on Sc's site"}, "method": {"name": "HSE06 supercell at one k-point, with the atoms held where r²SCAN left them after a search in PBEsol, and corrected for its size", "program": "VASP 6.6.1, with our DFT code for the band gap and the permittivities, and pydefect 0.10.1 for the correction"}, "notes": ["Charges from +1 to −1 were calculated, in a supercell of 64 atoms whose images lie 9.9 Å apart. There, at one mean-value k-point, away from Γ, VASP relaxed nine defect structures with PBEsol, and then, with r²SCAN, the best at each charge that the defect held. A relaxation stops, often at its first step in the second functional, once it is predicted to gain under 4 meV more in the first or 8 meV in the second, and that gain is counted. One that runs out of steps may have up to 50 meV left. The size correction (after Kumagai and Oba) uses a static permittivity of 8.7 to 18.5 by axis.", "Only the nearest neighbours are listed, so longer bonds may be left out.", "The remaining notes are on the crystal's structure and ground state.", "Er is calculated as trivalent, with its 4f electrons held in the core, so their moment and levels are left out. Its PAW file is pslibrary's, regenerated with an added f projector that was set by agreement with VASP.", "The gap in r²SCAN is usually too narrow, but the 4f levels that are left out, above all Pr's and Tb's, can really lie inside a wide gap, and make the real one narrower still."], "caution": "Some of these results are doubtful; see the notes after them.", "structure": {"cell": {"a": 6.724, "c": 18.493}, "sites": [["K", "3a", 0, 0, 0], ["K", "9e", 0.5, 0, 0], ["Er", "9d", 0.5, 0, 0.5], ["Sc", "3b", 0, 0, 0.5], ["O", "6c", 0, 0, 0.2285], ["O", "18h", 0.1617, 0.8383, 0.5607]], "relaxed_in": "r²SCAN", "starting_structure": "a calculated one from the Alexandria database"}, "values": {"host_band_gap_eV": 5.5, "stable_charges": [1, 0], "further_charges_may_be_stable": true, "transition_levels": [{"charges": "+1/0", "above_valence_band_eV": null, "below_conduction_band_eV": null}]}, "ground_state": {"method": "r²SCAN", "program": "our DFT code", "energy_above_hull_meV_per_atom": 11, "magnetic_order_without_4f_moments": "none"}, "notes_on_the_results": {"notes": ["VASP then ran HSE06 on three of the defect's structures and on the perfect cell, with the atoms held. Those are the states that were stable in r²SCAN or might become so, with any other spin that lay lowest in PBEsol but that neither of the two could hold, and the hybrid hasn't tested any other charge. The valence-band top is the perfect cell's highest level, moved by r²SCAN's step from its k-point to the true top, and the gap of 5.5 eV is HSE06's by our DFT code. The 4f electrons of Er are held in the core, so any band edge, level or trapping that they would bring is left out.", "As the Fermi level rises through the gap, the defect's charge goes from +1 to 0. (+1/0) isn't settled: at a charge of 0, the study in r²SCAN, with self-interaction taken out, traps its electron, and the hybrid binds it less than that study does, and by under 0.6 eV if at all, on a structure from that study. It isn't known whether the defect can turn negative.", "Counting from the valence-band top, the study from r²SCAN's energies, in the same gap, has (+1/0) at 4.63 eV. That study's energy at a charge of 0 isn't plain r²SCAN's, whose self-interaction tends to spread a carrier. The trapped electron's energy is taken from its orbital, as calculated in the same structure without that carrier.", "At a charge of +1, it has 6 O at 2.15 Å, where Sc had 6 O at 2.19 Å.", "With self-interaction taken out, the study in r²SCAN traps an electron 0.86 eV from the conduction-band bottom, at a charge of 0. Methods can differ by half an eV or more on such a carrier, even on one structure.", "Where Zr has a partly filled d or f shell, its levels are less sure, since its structures and spins come from semilocal functionals, and a hybrid too can misplace such a shell. At a charge of −1 the extra electrons spread widely from each of the search's usual starting structures that settled in PBEsol, whose conduction band lies too low. So three distorted starting structures were relaxed again at a k-point where that band lies 0.40 eV higher. None gave a settled structure with those electrons localised in the gap. A DX centre isn't ruled out.", "These further numbers aren't settled. A state at a charge of 0 isn't counted, since a carrier is bound less than in r²SCAN with its self-interaction taken out. If it is counted, then by HSE06's own states, at +1 and 0, (+1/0) lies 0.35 eV below the conduction-band bottom.", "No starting structure put a second electron into the first one's distortion, so a state with two may lie lower than any here, which would deepen its level or add one.", "HSE06 often makes so wide a gap too narrow, by a few tenths of an eV or, in the widest, by over 2 eV, so levels may lie further from one edge or both than is given, and one just inside the true gap may be missed."], "on_the_method": {"known_error": "Twenty donors' levels were 0.13 eV from measured ones on average, but the eight deeper than 0.1 eV were 0.3 off and the worst 1.2."}}, "run_times": {"this_property": ["Our DFT code, r²SCAN single point (16 atoms, 50 k-points): 3 s on 4 vCPUs (AMD EPYC).", "Our DFT code, HSE06 single point with band energies (16 atoms, 25 k-points, bands at 1 k-point): 52 s on 16 vCPUs (Intel Xeon).", "Our DFT code, r²SCAN single point with band energies (16 atoms, 108 k-points, bands at 4 k-points): 19 s on 4 vCPUs (Intel Xeon).", "Our DFT code, r²SCAN DFPT Γ-point phonons, permittivity and Born charges with their ground state (16 atoms, 50 k-points, 72-point k-mesh for the field's response in a reduced basis): 8.0 min on 16 vCPUs (Intel Xeon).", "pydefect, finite-size charge corrections, 15 runs: 2 to 7 s each on 4 vCPUs (AMD EPYC), summing to 51 s.", "Its runs, timed or not, include those on the perfect crystal, and the semilocal search for the defect's structures."]}}